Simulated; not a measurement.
{"formula": "C3H7Br2NO2Pb", "space_group": "P2_1/c", "property": "refractive index and optical absorption", "method": {"name": "r²SCAN+rVV10 by independent particles, moved to HSE06's gap, without excitons, local fields, phonons or spin–orbit coupling", "program": "dft", "known_error": "In our tests on 54 crystals with direct gaps over 1.2 eV, it missed the refractive index measured below the gap by 3% on average, while Abbe numbers were about a quarter too high, and absorption near the edge was often only half the measured."}, "notes": ["Local fields, which are strong in a molecule or a molecular ion, would lower the index most along its bonds, and can halve the birefringence, though they hardly changed a carbonate's. If p, d or f levels of Pb form a band edge, spin–orbit coupling mixes them, which can brighten a weak or forbidden transition, though not one that parity forbids, and can shrink the spread between polarisations.", "The onsets share the error of HSE06's gap. In our tests on ten halides of Tl or Pb, HSE06 without spin–orbit coupling missed the measured gap by 0.3 eV on average, either way.", "In our tests on five halides of Tl or Pb, HSE06's gap with the coupling was 0.4 to 1.0 eV narrower than the measured one.", "Coordinates of k are in the reciprocal axes of the conventional cell.", "The remaining notes are on the crystal's structure and ground state.", "The gap in r²SCAN+rVV10 is typically 20 to 30% too narrow, by our tests.", "With spin–orbit coupling a gap in r²SCAN+rVV10 is usually too narrow, so it needn't be nearer the real one than the gap without."], "caution": "Some of these results are doubtful; see the notes after them.", "values": {"refractive_index_at_long_wavelengths": 1.93, "electronic_permittivity": 3.74, "refractive_index_at_589_nm": 2.01, "refractive_index_at_589_nm_by_polarisation": {"perpendicular to the ab plane": 1.93, "along b": 1.96, "along a": 2.15}, "birefringence_at_long_wavelengths": 0.145, "birefringence_at_589_nm": 0.221, "abbe_number": 14, "onset_of_direct_absorption_at_1_per_μm_eV": 3.27, "onset_above_band_gap_eV": 0.05, "onset_of_direct_absorption_at_10_per_μm_eV": 3.76, "direct_absorption_at_589_nm_per_μm": 0, "efficiency_of_an_ideal_solar_cell_0.5_μm_thick_by_direct_absorption_percent": 2.4}, "structure": {"cell": {"a": 5.984, "b": 16.506, "c": 8.263, "beta": 100.39}, "sites": [["N", "4e", 0.1278, 0.1001, 0.3018], ["H", "4e", 0.0098, 0.7027, 0.1056], ["H", "4e", 0.0842, 0.0531, 0.2202], ["H", "4e", 0.1368, 0.5818, 0.9639], ["H", "4e", 0.1613, 0.6678, 0.2969], ["H", "4e", 0.2099, 0.076, 0.4136], ["H", "4e", 0.2386, 0.1369, 0.2532], ["H", "4e", 0.3632, 0.642, 0.0606], ["Pb", "4e", 0.4614, 0.1166, 0.8798], ["C", "4e", 0.0746, 0.649, 0.1755], ["C", "4e", 0.2283, 0.601, 0.084], ["C", "4e", 0.3394, 0.529, 0.1788], ["O", "4e", 0.335, 0.0394, 0.6093], ["O", "4e", 0.4346, 0.5383, 0.3275], ["Br", "4e", 0.0429, 0.5981, 0.6255], ["Br", "4e", 0.3917, 0.2477, 0.6317]], "relaxed_in": "r²SCAN+rVV10", "starting_structure": "a measured one from the Crystallography Open Database"}, "ground_state": {"method": "r²SCAN+rVV10", "program": "dft", "energy_above_hull_meV_per_atom": 86, "magnetic_order": "none"}, "notes_on_the_results": {"notes": ["Every transition is moved up by 0.45 eV, which makes the least direct gap 3.22 eV, as in HSE06. That is also its band gap.", "The transition across r²SCAN+rVV10's least direct gap, at the zone-boundary point k = (0.5, 0, 0), is forbidden or nearly so: its Kane energy 2|p|²/m is under 0.01 eV. The first transition at that point whose mean Kane energy is 1 eV or more lies 0.06 eV higher.", "Some polarisation reaches 1 per μm at 3.26 eV, and at 4.19 eV all of them do, a spread of 0.93 eV. The first polarisation lies at 3° from a and the last nearly perpendicular to the ab plane, 89° apart.", "Up to 10 eV, the mean ε₂, smoothed by 0.1 eV, has peaks of 3.8 at 5.7 eV and 3.2 at 9.1 eV.", "Spin–orbit coupling, which is left out, narrows the least direct gap by 0.57 eV, and may move the onsets by as much. The Abbe number would be lower, with the edge so near to blue light. A solar cell's efficiency could be far from this one."]}, "run_times": {"this_property": ["HSE06 single point with band energies (64 atoms, 12 k-points, bands at 3 k-points): 34 s on 32 vCPUs (AMD EPYC).", "r²SCAN+rVV10 single point with independent-particle optics (64 atoms, 20 k-points, 306 bands, k·p interpolation between the k-points): 61 s on 16 vCPUs (AMD EPYC).", "r²SCAN+rVV10 single point with independent-particle optics (64 atoms, 20 k-points, 1 k-point for the optics, 96 empty bands): 34 s on 16 vCPUs (AMD EPYC).", "Together these used 43 vCPU-minutes."]}}